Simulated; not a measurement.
{"formula": "Ga7BN8", "space_group": "Cm", "property": "piezoelectric response", "method": {"name": "r²SCAN, from the Berry phases and stresses of strained cells, the Born charges and the vibrations at Γ, at 0 K", "program": "dft", "known_error": "In our tests of r²SCAN on three crystals like wurtzite, d₃₃ was 2 to 20% from the measured one, and a soft crystal's coefficients, or those whose electrons' and atoms' parts largely cancel, can be much further off."}, "notes": ["The coefficients are the independent ones of one domain, in Voigt's notation, with x along a and y in the plane of a and b. e is for a held strain, and d for a free crystal.", "The remaining notes are on the crystal's structure and ground state.", "The gap in r²SCAN is typically 20 to 30% too narrow, by our tests."], "structure": {"cell": {"a": 10.127, "b": 6.215, "c": 7.377, "beta": 133.1}, "sites": [["Ga", "2a", 0, 0, 0], ["Ga", "2a", 0.0972, 0, 0.6761], ["Ga", "2a", 0.5184, 0, 0.0025], ["Ga", "4b", 0.2661, 0.2506, 0.5136], ["Ga", "4b", 0.3446, 0.2446, 0.1737], ["B", "2a", 0.5934, 0, 0.6744], ["N", "2a", 0.3287, 0, 0.0038], ["N", "2a", 0.4301, 0, 0.6711], ["N", "2a", 0.792, 0, 0.9683], ["N", "2a", 0.9101, 0, 0.6752], ["N", "4b", 0.0777, 0.2775, 0.5267], ["N", "4b", 0.1548, 0.2452, 0.1754]], "relaxed_in": "r²SCAN", "starting_structure": "an ordered model of a disordered alloy, made by putting other elements into a structure from the Materials Project or the Crystallography Open Database and relaxing it with the learned potential PET-OMat"}, "values": {"largest_longitudinal_e_C_per_m2": 0.63, "largest_longitudinal_d_pC_per_N": 1.9, "largest_shear_d_pC_per_N": 3.2, "size_of_hydrostatic_d_pC_per_N": 0.1, "largest_longitudinal_g_mV_m_per_N": 19.4, "largest_thickness_coupling_k2_percent": 0.9, "largest_shear_thickness_coupling_k2_percent": 1.6, "largest_clamped_film_e31f_C_per_m2": 0.54, "largest_harvesting_figure_GPa": 3.2, "e_C_per_m2": {"e11": -0.63, "e12": 0.29, "e13": 0.33, "e15": 0.01, "e24": 0.39, "e26": 0.09, "e31": -0.01, "e32": 0.4, "e33": -0.35, "e35": 0.12}, "d_pC_per_N": {"d11": -1.9, "d12": 0.9, "d13": 1.0, "d15": 0.1, "d24": 3.1, "d26": 0.7, "d31": -0.1, "d32": 1.5, "d33": -1.4, "d35": 1.0}, "elastic_constants_GPa": {"C11": 439, "C12": 101, "C13": 103, "C22": 382, "C23": 136, "C33": 388, "C44": 123, "C55": 107, "C66": 105, "C15": 2.2, "C25": 7.0, "C35": -2.3, "C46": 7.0}}, "ground_state": {"method": "r²SCAN", "program": "dft", "energy_above_hull_meV_per_atom": 136, "magnetic_order": "none"}, "notes_on_the_results": {"notes": ["The longitudinal e is largest in size along a, at −0.63 C/m². Of that, +0.87 comes from the electrons with the atoms held, and −1.50 from the atoms' shifts, to which the vibration at 470 cm⁻¹ (68% N, 21% Ga and 11% B, by kinetic energy) gives −0.77.", "A plate's most nearly longitudinal thickness vibration has a coupling k² of up to 0.9%, with the plate's normal along a. Along it, the static permittivity with the cell held is 10.7, and the stiffness against stretching is 439 GPa. A shear thickness vibration's k² is up to 1.6%, with the normal along (x, y, z) = (0.77, 0.54, 0.34). Its motion is along (x, y, z) = (−0.57, 0.70, 0.43), with an e of 0.49 C/m² in size and a stiffness at zero field of 153 GPa. The static permittivity along that normal is 10.6.", "In a film that its substrate holds in the plane, the transverse coefficient e₃₁,f, which is the charge on its faces for a stretch in the plane, is up to 0.54 C/m² in size, with the film's normal along (x, y, z) = (−0.45, 0.78, 0.44). With that normal, e₃₁,f is −0.54 C/m² for a stretch along (x, y, z) = (−0.01, −0.50, 0.87), against +0.28 for one across that. Of the −0.54, −0.03 comes from the electrons with the atoms held, and −0.51 from the atoms' shifts, to which the vibration at 615 cm⁻¹ (85% N and 13% Ga, by kinetic energy) gives −0.32. The harvesting figure e₃₁,f²/ε is up to 3.2 GPa, with the normal along (x, y, z) = (−0.44, 0.78, 0.44), where the film's relative permittivity is 10.6.", "In size, the largest longitudinal d is 1.9 pC/N, along a. The largest voltage coefficient g of a plate with electrodes on its faces, which is d over the free crystal's permittivity, both along its normal, is 19.4 mV m/N, along a. The largest shear coefficient of any cut is 3.2 pC/N in size, with the field along (x, y, z) = (0.78, 0.54, 0.31), and the shear in a plane that contains the field. The hydrostatic coefficient, which is the polarisation that an equal pressure on all sides gives, is 0.1 pC/N in size."]}, "run_times": {"this_property": ["r²SCAN DFPT Γ-point phonons, permittivity and Born charges with their ground state (16 atoms, 100 k-points, 100-point k-mesh for the density and further k-points of its own for the field's response): 64 s on 16 vCPUs (AMD EPYC).", "r²SCAN single point with Berry-phase polarisation, 5 runs (16 atoms, 5×5×5 k-mesh): 43 to 50 s each on 4 vCPUs (AMD EPYC), summing to 4.0 min.", "r²SCAN single point with Berry-phase polarisation, 4 runs (16 atoms, 5×5×5 k-mesh): 20 to 38 s each on 16 vCPUs (AMD EPYC), summing to 1.8 min.", "Together these used 62 vCPU-minutes."]}}